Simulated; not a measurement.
{"formula": "CuSc2B4O10", "space_group": "P2_1/c", "property": "lattice thermal conductivity", "of": {"temperature_K": 300}, "method": {"name": "the phonons' Boltzmann equation with three-phonon, four-phonon and isotope scattering but none by spins, and wave-like tunnelling between branches, on forces from r²SCAN", "program": "The DFT code, phono3py 4.13 and FourPhonon 1.3, with our own scripts for the force constants", "known_error": "In our test of r²SCAN near 300 K on 44 crystals that are bonded in three dimensions, it lay typically 13% above single crystals' measured values and 50% above polycrystals', and one in ten was off by a factor of 2. None of those was a metal or a magnet, or held hydrogen."}, "notes": ["The crystal is taken as perfectly ordered, and any mixing of its elements on one kind of site, as in a solid solution, would usually lower the conductivity, and greatly if their masses differ widely.", "The conductivity is a mean over directions, for the perfect lattice as it is at 0 K, whether or not that survives to this temperature.", "The force constants were fitted to the forces in 70 randomly displaced supercells, with Born charges found by perturbation theory with PBEsol+U, on the crystal as relaxed in that, with a U of 7 eV on Cu.", "The forces are those of the antiferromagnetic state that was calculated, at 0 K. Heat that the spins carry is left out, and so is their scattering of phonons. That scattering would lower the lattice's part, above all where the spins are disordered. In our test at 300 K, MnF₂, MnO and MnTe, and NiO and Fe₂O₃ with a U, came out at 0.7 to 1.4 times their measured conductivities, but Cr₂O₃ at 3.4 times.", "The strongest bonds set the cubic forces' share, which says little of a loosely held atom.", "The carriers' medians are weighted by the heat that each mode carries, and that of the free path needn't be the product of the other two. These medians follow whichever modes still carry the heat, so more scattering can raise them.", "Branches are counted from the lowest at each wavevector.", "The phonons' mesh has 135 wavevectors, and a listed mode's share of the heat is that of all its equivalent wavevectors together. The modes nearest Γ also stand for the longer waves that the mesh misses, so their shares, and those of the lowest frequencies, depend on the mesh.", "Tunnelling between branches is in the conductivity, and is left out of the shares of the heat and of the medians.", "An element's sites are numbered in the order in which the structure lists them.", "The heat capacity and the diffusivity too are the vibrations' alone.", "Wavevectors q are in the reciprocal axes of the conventional cell.", "The remaining notes are on the crystal's structure and ground state.", "r²SCAN can choose the wrong magnetic order, or give one to a crystal that really has none."], "caution": "Some of these results are doubtful; see the notes after them.", "values": {"conductivity_W_per_m_K": 7.4, "conductivity_by_axis_W_per_m_K": null, "isotopically_pure_conductivity_W_per_m_K": 7.5, "conductivity_in_100_nm_grains_W_per_m_K": 5.1, "frequency_below_which_heat_is_carried_in_100_nm_grains_cm-1": {"50%": 120, "90%": 441}, "percent_of_heat_by_the_lowest_three_branches_in_100_nm_grains": 53, "lattice_thermal_diffusivity_mm2_per_s": 2.6, "isochoric_heat_capacity_MJ_per_m3_K": 2.84, "heat_carriers": {"median_free_path_nm": 37, "median_speed_km_per_s": 4.5, "median_lifetime_ps": 8.4, "percent_of_heat_capacity_that_carries_half_the_heat": 0.57}, "frequency_below_which_heat_is_carried_cm-1": {"50%": 84, "90%": 327}, "percent_of_heat_by_frequency_cm-1": {"0 to 100": 59, "100 to 200": 22, "200 to 300": 7, "300 to 400": 4, "400 to 500": 2, "500 to 600": 1, "over 600": 4}, "percent_of_heat_by_branch": {"1": 21, "2": 33, "3": 13, "4": 1, "5": 5, "6": 3, "7 to 102": 24}, "modes_that_carry_the_most_heat": [{"branch": 2, "at": "q = (0, 1/5, 0)", "equivalent_wavevectors": 2, "frequency_cm-1": 54, "speed_km_per_s": 5.5, "lifetime_ps": 35, "percent_of_heat": 5.7}, {"branch": 1, "at": "q = (1/9, 1/5, 0)", "equivalent_wavevectors": 4, "frequency_cm-1": 65, "speed_km_per_s": 4.7, "lifetime_ps": 23, "percent_of_heat": 4.7}, {"branch": 3, "at": "q = (1/9, 0, 0)", "equivalent_wavevectors": 2, "frequency_cm-1": 76, "speed_km_per_s": 8.8, "lifetime_ps": 14, "percent_of_heat": 4.7}, {"branch": 2, "at": "q = (1/9, 1/5, 0)", "equivalent_wavevectors": 4, "frequency_cm-1": 69, "speed_km_per_s": 5.2, "lifetime_ps": 19, "percent_of_heat": 4.6}, {"branch": 2, "at": "q = (0, 0, 1/3)", "equivalent_wavevectors": 2, "frequency_cm-1": 67, "speed_km_per_s": 4.9, "lifetime_ps": 22, "percent_of_heat": 4.0}, {"branch": 2, "at": "q = (1/9, 0, 0)", "equivalent_wavevectors": 2, "frequency_cm-1": 44, "speed_km_per_s": 5.1, "lifetime_ps": 31, "percent_of_heat": 3.6}, {"branch": 3, "at": "q = (0, 1/5, 0)", "equivalent_wavevectors": 2, "frequency_cm-1": 83, "speed_km_per_s": 7.5, "lifetime_ps": 12, "percent_of_heat": 3.6}, {"branch": 2, "at": "q = (1/9, 0, −1/3)", "equivalent_wavevectors": 2, "frequency_cm-1": 84, "speed_km_per_s": 5.5, "lifetime_ps": 20, "percent_of_heat": 3.5}], "heat_capacity_weighted_anharmonic_linewidth_percent_of_frequency": 1.3, "cubic_forces_at_classical_thermal_displacements_percent_of_harmonic": 11, "four_phonon_percent_of_heat_carrying_phonons_scattering": 4, "tunnelling_percent_of_conductivity": 9}, "structure": {"cell": {"a": 4.453, "b": 7.018, "c": 9.124, "beta": 90.74}, "sites": [["Cu", "2a", 0, 0, 0], ["Sc", "4e", 0.0052, 0.0937, 0.6604], ["B", "4e", 0.4637, 0.2263, 0.4249], ["B", "4e", 0.47, 0.5962, 0.3307], ["O", "4e", 0.208, 0.0895, 0.1719], ["O", "4e", 0.2209, 0.105, 0.4642], ["O", "4e", 0.3206, 0.0933, 0.8611], ["O", "4e", 0.3348, 0.6542, 0.1895], ["O", "4e", 0.3542, 0.7282, 0.4427]], "relaxed_in": "r²SCAN", "starting_structure": "a calculated one from the Open Quantum Materials Database"}, "ground_state": {"method": "r²SCAN", "program": "dft", "energy_above_hull_meV_per_atom": 11, "magnetic_order": "antiferromagnetic", "kind_of_order_is_decided_in_this_method": false}, "notes_on_the_results": {"notes": ["The values by direction aren't settled, since the mesh of phonons is too coarse for them.", "The conductivity would be 4% higher without four-phonon scattering, and unchanged in the relaxation-time approximation.", "Our own correction for the longest sound waves, which phono3py's mesh samples poorly, gives 19% of the conductivity.", "The grains' walls are taken to scatter every phonon. The conductivity in grains includes 0.68 W/(m K) of tunnelling, which was calculated again with the walls' scattering added to the modes' widths.", "Tunnelling isn't calculated again for the mean values without four-phonon scattering and with one isotope of each element, but is held at 0.67 W/(m K).", "By the fitted force constants, the lowest optical mode at Γ is 122 cm⁻¹, with 59% of its kinetic energy on Sc, 20% on O (10% on O2) and 19% on Cu; and the lowest mode of the waves that double the cell, at q = (0, 0, 1/2), is 93 cm⁻¹, moving the atoms mostly along b, with 35% of its kinetic energy on Cu, 31% on Sc and 28% on O. A mode can be low because its atoms are heavy, so these shares needn't show which atom is held most loosely.", "A separate calculation of its harmonic spectrum, by frozen waves, found no imaginary mode at its own wavevectors.", "The remaining notes are on the crystal's structure and ground state.", "The magnetic order is undecided, since the lowest states are too close to rank with confidence.", "The gap depends on the order: in r²SCAN and on the same k-points, another state, with a net moment of 1.0 μB per formula unit, has a gap that is 0.08 eV narrower.", "Without a U, the gap in r²SCAN of a compound with moments on an open d shell can be several times too narrow."]}, "run_times": {"this_property": ["Drawing of randomly displaced supercells: 5 s on 4 vCPUs (AMD EPYC).", "r²SCAN single point, 74 runs (spin-polarised): from 23 s (102 atoms, 8 k-points) to 2.4 min (170 atoms, 12 k-points) on 16 vCPUs (AMD EPYC), summing to 68 min.", "PBEsol+U single point, 3 runs (34 atoms, spin-polarised): from 11 s (36 k-points) to 28 s (144 k-points) on 16 vCPUs (AMD EPYC), summing to 52 s.", "PBEsol+U search for the lowest filling of the orbitals (34 atoms, 8 k-points, spin-polarised, light settings): 31 s on 4 vCPUs (AMD EPYC).", "PBEsol+U relaxation (34 atoms, 36 k-points, spin-polarised, 6 steps): 19 s on 16 vCPUs (AMD EPYC).", "PBEsol+U single point with band energies, 2 runs (34 atoms, 144 k-points, spin-polarised): 40 s (bands at 43 k-points) and 51 s (bands at 148 k-points) on 16 vCPUs (AMD EPYC).", "PBEsol+U DFPT permittivity and Born charges with their ground state (34 atoms, 48 k-points, further k-points of its own for the field's response, spin-polarised): 73 s on 16 vCPUs (AMD EPYC).", "phono3py and FourPhonon, phonon Boltzmann transport with three-phonon scattering and randomly sampled four-phonon processes, after a fit of force constants to given forces (34 atoms, 135 three-phonon q-points): 14 min on 16 vCPUs (AMD EPYC).", "Together these used 23 vCPU-hours."]}}